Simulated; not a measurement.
{"formula": "Fe3Sb4O6F6", "space_group": "R3m", "property": "band gap and magnetic moments under pressure", "method": {"name": "r²SCAN+U (U = 2.5 eV on Fe), from cells of slightly less and more volume with the shape and atoms relaxed, at 0 K", "program": "dft", "known_error": "In our tests of r²SCAN on nine mostly stiff crystals without moments, the gap's dE/d ln V was on average 1.0 eV from the measured one and its dE/dP 7 meV per GPa, though a soft crystal's error per GPa can be many times that, and those tests say nothing of a magnet's slopes."}, "notes": ["The slopes leave out spin–orbit coupling, which can change them.", "The remaining notes are on the crystal's structure and ground state.", "In our tests on oxides, the gap in r²SCAN with a U missed measured ones by 0.5 eV on average, and was about as often too wide as too narrow.", "r²SCAN+U can choose the wrong magnetic order, or give one to a crystal that really has none.", "With a U, an order of the d orbitals can distort a crystal far more than it really does."], "caution": "Some of these results are doubtful; see the notes after them.", "values": {"gap_slope_with_pressure_meV_per_GPa": -54.1, "gap_slope_with_log_volume_eV": 3.96, "least_direct_gap_slope_with_log_volume_eV": 3.96, "log_moment_slope_with_log_volume": 0.04, "hydrostatic_bulk_modulus_GPa": 73.1}, "structure": {"cell": {"a": 11.791, "c": 7.104}, "sites": [["Fe", "9b", 0.1654, 0.8346, 0], ["Sb", "3a", 0, 0, 0.9845], ["Sb", "9b", 0.1043, 0.8957, 0.5598], ["O", "9b", 0.0813, 0.9187, 0.8322], ["O", "9b", 0.2519, 0.7481, 0.1675], ["F", "18c", 0.001, 0.2546, 0.1714]], "relaxed_in": "r²SCAN+U (U = 2.5 eV on Fe)", "starting_structure": "a calculated one from the Open Quantum Materials Database"}, "ground_state": {"method": "r²SCAN+U", "program": "dft", "energy_above_hull_meV_per_atom": 7, "band_gap_eV": 1.35, "band_gap_with_spin_orbit_eV": 1.31, "magnetic_order": "antiferromagnetic"}, "notes_on_the_results": {"notes": ["With 2% less and more volume (steps of 0.02 in ln V), and the shape and atoms relaxed, in the same magnetic order, the pressure changes by +1.53 and −1.39 GPa, which is a bulk modulus of 73.1 GPa. Each 1% of volume changes a by 0.31% and c by 0.38%.", "The r²SCAN+U gap changes by −78 meV when squeezed and by +81 meV when stretched, so dE/d ln V is 3.96 eV and dE/dP is −54.1 meV per GPa.", "The gap stays direct, so the least direct gap has nearly the same slope.", "The integral of the spin density's size, which is 0.62 μB per atom, changes by −0.09% when squeezed and by +0.09% when stretched, so d ln m/d ln V is 0.04.", "Its elastic constants didn't settle whether the structure is mechanically stable, and these results are for it with its symmetry kept.", "The remaining notes are on the crystal's structure and ground state.", "The crystal's relaxation began in space group I-43m with 19 atoms in the primitive cell, and didn't keep that symmetry."]}, "run_times": {"this_property": ["r²SCAN+U relaxation in a fixed cell, 5 runs (38 atoms, 80 k-points, spin-polarised): from 47 s (2 steps) to 2.0 min (6 steps) on 16 vCPUs (AMD EPYC), summing to 6.8 min.", "r²SCAN+U single point with band energies, 3 runs (38 atoms, 80 k-points, bands at 8 k-points, spin-polarised): 25 to 32 s each on 16 vCPUs (AMD EPYC), summing to 87 s.", "Together these used 2.2 vCPU-hours."]}}